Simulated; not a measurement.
{"formula": "YAgSe2", "space_group": "P2_12_12_1", "property": "dielectric response", "method": {"name": "r²SCAN perturbation theory, at 0 K", "program": "dft"}, "notes": ["The indices and the reflectance, at normal incidence, hold well below the gap and above the vibrations, and the polarisability is by Clausius and Mossotti's relation. A single permittivity is a mean over directions, and the single index and the reflectance follow from the mean electronic permittivity. The principal indices are listed lowest first, and the birefringence is their spread.", "Tensors have x along a and y in the plane of a and b, and a Born tensor is that of the atom at its site's listed position, with a row for each direction of the field. An element's sites are numbered in the structure's order.", "The listed frequencies are harmonic, at Γ and transverse, with each degenerate set given once. Stability away from Γ wasn't calculated.", "The static permittivity is for a cell that keeps its shape, so it leaves out any part from a piezoelectric strain.", "The remaining notes are on the crystal's structure and ground state.", "A real form can lie above another if it is made at high pressure or temperature. DFT can also misrank two forms, as r²SCAN puts rutile above anatase, and hcp Co above bcc.", "r²SCAN puts Cu's and Ag's filled d levels too high, so such a compound's gap is typically 0.6 to 1.1 eV too narrow, and can close."], "caution": "Some of these results are doubtful; see the notes after them.", "structure": {"cell": {"a": 4.243, "b": 6.821, "c": 13.787}, "sites": [["Ag", "4a", 0.005, 0.2051, 0.3743], ["Y", "4a", 0.2302, 0.7055, 0.3725], ["Se", "4a", 0.2305, 0.5905, 0.7262], ["Se", "4a", 0.2349, 0.991, 0.5258]], "relaxed_in": "r²SCAN", "starting_structure": "a calculated one from the Materials Project"}, "values": {"static_permittivity": 16.2, "electronic_permittivity": 7.61, "ionic_permittivity": 8.63, "refractive_index": 2.76, "principal_refractive_indices": [2.674, 2.801, 2.802], "birefringence": 0.128, "reflectance_below_the_gap": 0.219, "electronic_polarisability_Å3_per_formula_unit": 16.4, "static_permittivity_tensor": [[17.3, 0, 0], [0, 14.6, 0], [0, 0, 16.8]], "electronic_permittivity_tensor": [[7.15, 0, 0], [0, 7.85, 0], [0, 0, 7.85]], "born_charges_e": [{"site": "Ag", "mean": 1.17, "tensor": [[0.9, -0.07, -0.02], [-0.05, 1.26, 0.04], [-0.08, -0.09, 1.35]]}, {"site": "Y", "mean": 4.09, "tensor": [[4.36, 0.32, 0.1], [-0.03, 3.79, 0.24], [-0.1, 0.29, 4.13]]}, {"site": "Se1", "mean": -2.65, "tensor": [[-2.62, 0.11, -0.07], [0.13, -2.66, 0.98], [-0.13, 0.97, -2.67]]}, {"site": "Se2", "mean": -2.62, "tensor": [[-2.64, 0, -0.29], [-0.02, -2.39, -0.09], [-0.21, -0.13, -2.81]]}], "infrared_active_frequencies_cm-1": [33, 42, 52, 53, 54, 65, 66, 74, 78, 81, 86, 102, 104, 108, 121, 123, 134, 134, 136, 144, 147, 152, 154, 156, 161, 167, 169, 179, 181, 186, 196, 211, 226], "permittivity_that_each_adds": [0.06, 0.04, 0.35, 0.04, 0.01, 0.0, 0.0, 0.0, 0.02, 0.23, 0.01, 0.01, 0.0, 0.0, 0.14, 0.13, 0.54, 0.15, 0.0, 1.37, 2.61, 0.01, 0.05, 0.43, 0.32, 0.06, 0.77, 0.0, 1.08, 0.05, 0.14, 0.0, 0.01], "other_optical_frequencies_cm-1": [28, 43, 53, 60, 82, 119, 125, 149, 157, 161, 183, 191], "highest_polar_longitudinal_frequency_cm-1": 229}, "ground_state": {"method": "r²SCAN", "program": "dft", "energy_above_hull_meV_per_atom": 10, "magnetic_order": "none"}, "notes_on_the_results": {"notes": ["The k-mesh may be coarse for the vibrations. It wasn't refined further, since a small error in their forces would change the static permittivity by under 4%.", "Of the 8.63 that the ions add to the mean permittivity, 2.61 comes from the vibration at 147 cm⁻¹ (kinetic energy 60% Y and 39% Se), 1.37 from that at 144 cm⁻¹ (68% Se, 18% Y and 14% Ag) and 1.08 from that at 181 cm⁻¹ (61% Se and 38% Y). The lowest vibration that adds 0.1 or more is at 52 cm⁻¹ (70% Ag, 19% Se and 11% Y), and adds 0.35. The polar vibrations' mean frequency, weighted by what each adds and taken over inverse squares, is 127 cm⁻¹. That leaves out those under 52 cm⁻¹, which together add only 0.09.", "The lowest optical vibration's kinetic energy is 82% Ag and 16% Se, and the highest one's 54% Se and 45% Y.", "The remaining notes are on the crystal's structure and ground state.", "The crystal lies 10 meV per atom above another structure of this formula, one built by analogy with a form of YAgTe₂, in space group P-42_1m."], "on_the_method": {"known_error": "In our tests against measurements, in r²SCAN, electronic permittivities over 5, in transition metals' compounds, were typically 16% too high (12 crystals), and static ones under 20 in those compounds were 13% off (10, mostly measured at room temperature)."}}, "run_times": {"this_property": ["r²SCAN DFPT Γ-point phonons, permittivity and Born charges with their ground state (16 atoms, 48 k-points, further k-points of its own for the field's response): 3.0 min on 16 vCPUs (AMD EPYC)."]}}